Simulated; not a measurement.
{"fragment": "cyclo[CH(SiH)CHCHCHCH]", "formula": "SiC5H6", "face": "CsCl-type RuSi(110)", "about": "Part of a network of reactions for the thermal atomic layer deposition of RuSi on itself. The slab was cut from the crystal at rev-vdW-DF2's lattice (a = 2.931 Å), and is 6.3 Å thick, with its lowest 50% of atoms held and Ru and Si outermost. In rev-vdW-DF2 it had the lowest surface energy of 8 endings of 5 low-index faces that aren't polar, each in its smallest cell, at chemical potentials midway between those of the film's equilibria with its two neighbouring solids. In rev-vdW-DF2's tests of this slab with Cl, CO and an adatom, a finer k-mesh than the energies' moved an energy of adsorption by up to 0.03 eV (1.5%), a wider cell (where the site was the same) by 0.02 eV (1.1%), and more held layers by 0.04 eV (2.2%), where the percentages are of those energies' mean size. The film is taken to be this form of the crystal, though it may grow in another, or be amorphous.", "method": "Plane-wave PAW DFT. rev-vdW-DF2 made the structures and vibrations, from starts that learned potentials proposed, and r²SCAN+rVV10, optB88-vdW and RPBE are single points on those structures. optB88-vdW is close kin to rev-vdW-DF2, so their agreement shows little, and RPBE has no dispersion, so it binds large fragments too weakly. A star marks what is adsorbed. Each fragment is alone in its cell on a clean face, where a film that grows is crowded and rough. Energies are electronic, with no zero-point energy unless they say so. The slab is Ru32Si32, with its lowest 32 atoms held, in a cell of 0.97 nm² by 22.5 Å, with a dipole correction. Its k-mesh is 2×2 shifted for structures and 3×3 for energies, which are extrapolated from a Gaussian smearing of 0.2 eV. Each energy had a search for lower electronic states. rev-vdW-DF2's also tested for a magnet, and the other methods have spin only where it found one. Free molecules and solids were relaxed in rev-vdW-DF2 too, in cells and meshes of their own, and each method has one cutoff for them and the slab. Atoms count as bonded within 1.22 times the sum of their covalent radii plus 0.1 Å, and hollows of different stacking aren't told apart. Wavenumbers are with the slab held still, so by the reduced mass the stretch of a bond to one of its atoms is too low, by up to about half where that atom is much the lighter.", "search": "The learned potential PET-MAD relaxed 112 starts, which were made by docking it at random sites. It then tried 96 changes to the lowest. Another learned potential relaxed 144 more starts. DFT relaxed 2 of the proposed structures.", "known_errors": ["Against 9 binding energies of H, O and small molecules on Ru, Rh and Ir, derived from measurements, the mean absolute error was 0.33 eV (29% of the mean size) in rev-vdW-DF2, 0.49 (43%) in r²SCAN+rVV10, 0.33 (29%) in optB88-vdW and 0.29 (25%) in RPBE. In rev-vdW-DF2, all of them were too strong. RPBE's error is mostly that of NH₃ and two alkanes, which it binds too weakly or not at all. In rev-vdW-DF2, 7 differences between them of over 0.2 eV (0.61 on average) were 25% off, and 100% had the right sign. So rev-vdW-DF2 missed our pass mark (0.2 eV and 25%, with differences under 50% off and 85% right in sign). Trends between faces are barely tested. No measured case had a halogen, a precursor or a large ligand, or was on Mo or a compound.", "A random 75 early fragments were searched again, about three times as hard and from another seed. In rev-vdW-DF2 that found a state over 0.1 eV lower (3% of a mean formation energy) in 6 of them, by at most 0.8 eV. The larger ones among them had had about 50 to 65 starts on PET-MAD, where later ones have 112."], "first_starts_that_became_something_else_on_PET-MAD": {"[CH]1[CH][CH]2[SiH][CH]2[CH]1*": 38, "cyclo[CH(Si)CHCHCHCH]* + H*": 2, "cyclo[C(SiH)CHCHCHCH]* + H*": 1}, "formation_energy_eV": {"reaction": "SiH4(g) + 5 CH4(g) → cyclo[CH(SiH)CHCHCHCH]* + 9 H2(g)", "rev-vdW-DF2": 4.09, "r²SCAN+rVV10": 4.79, "optB88-vdW": 4.35, "RPBE": 6.27, "range": "2.18 eV, 45% of their mean size (0.70 eV without RPBE)", "signs": "agree"}, "in_rev-vdW-DF2": {"bonded": "Si to 2 Ru and 1 Si; C to 1 Ru (×4)", "bonds_to_the_slab_Å": {"Si1–Ru(s)": [2.45, 2.45], "Si1–Si(s)": [2.59], "C5–Ru(s)": [2.35], "C7–Ru(s)": [2.28], "C9–Ru(s)": [2.28], "C11–Ru(s)": [2.35]}, "own_bonds_Å": {"Si1–H2": 1.5, "Si1–C3": 1.98, "C3–C5": 1.52, "C5–C7": 1.42, "C7–C9": 1.49, "C3–C11": 1.52, "C9–C11": 1.42}, "bader_charge_e": 0.02, "bader_charges_e": {"Si1": 1.47, "C3": -0.58, "C5": -0.11, "C7": -0.12, "C9": -0.12, "C11": -0.11}, "work_function_eV": {"clean": 5.14, "with_it": 4.33}, "d_band_centre_of_the_bonded_atoms_when_clean_eV": -1.33, "largest_move_of_a_slab_atom_Å": 0.24, "wavenumbers_cm-1": "128 141 162 233 249 313 325 363 386 436 573 602 744 756 771 793 801 875 907 920 957 961 1036 1038 1052 1149 1225 1298 1327 1377 2060 2851 3080 3086 3095 3101", "poses_and_their_eV_above_it_on_the_structures_mesh": [["Si to 2 Ru and 1 Si; C to 1 Ru (×4)", 0.0], ["Si to 2 Ru and 1 Si; C to 1 Ru (×2)", 0.49]], "structure_Å": "Si1 0.00 0.00 1.83; H2 -0.68 0.48 3.08; C3 1.51 -1.07 2.51; H4 1.37 -0.97 3.61; C5 2.94 -0.63 2.23; H6 3.30 0.33 2.60; C7 3.78 -1.77 2.14; H8 4.82 -1.79 2.49; C9 2.92 -2.98 2.14; H10 3.29 -3.95 2.49; C11 1.57 -2.57 2.23; H12 0.78 -3.22 2.60; Si(s) 1.27 -0.90 -0.23; Ru(s) -1.26 -0.88 -0.08; Ru(s) 0.41 1.48 -0.08; Ru(s) 3.75 -0.90 0.04; Ru(s) 2.09 -3.24 0.04"}, "run_times": ["a search for a fragment's poses with the learned potential PET-MAD (76 atoms): 366 s on 16 vCPUs (AMD EPYC).", "relaxations with a learned potential, and not DFT (76 atoms): 17 s on one shared H100.", "rev-vdW-DF2 relaxation of a slab, 3 runs (64 to 76 atoms): 22 to 848 s each on 16 vCPUs (AMD EPYC, Intel Xeon).", "rev-vdW-DF2 single point on a slab, with a search for lower electronic states, 3 runs (64 to 76 atoms): 13 to 283 s each on 16 vCPUs (AMD EPYC, Intel Xeon).", "r²SCAN+rVV10 single point on a slab, with a search for lower electronic states, 2 runs (64 to 76 atoms): 57 to 114 s each on 16 vCPUs (AMD EPYC).", "optB88-vdW single point on a slab, with a search for lower electronic states, 2 runs (64 to 76 atoms): 25 to 29 s each on 16 vCPUs (AMD EPYC).", "RPBE single point on a slab, with a search for lower electronic states, 2 runs (64 to 76 atoms): 15 to 19 s each on 16 vCPUs (AMD EPYC).", "rev-vdW-DF2 force constants of an adsorbate by finite differences in the DFT code, 2 runs (76 atoms): 367 to 894 s each on 16 vCPUs (AMD EPYC, Intel Xeon)."]}